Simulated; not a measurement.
{"material": "amorphous SiO₂/largely crystalline HfO₂ with an oxide layer of 50% Ba and 50% Nd", "family": "dipole layers between amorphous silica and largely crystalline hafnia", "design": {"dopant": "Ba", "codopant": "Nd", "share": 50}, "added_cations_1e14_per_cm2": {"Ba": 3.63, "Nd": 3.63}, "method": "Learned potentials made this structure. NEP89 quenched the two films, and PET-MAD relaxed them, and then, with every mass set to 25 u, melted the middle of the stack at 5000 K, held it at 3200 K for 4.5 ps, cooled it to 1400 K in 9 ps and then to 100 K, and relaxed it. r²SCAN in our DFT code at 500 eV (PAW, Γ point, dipole correction) then relaxed it for up to 12 steps, towards 0.12 eV/Å. Atoms tagged 0 stayed where the potentials put them, and those tagged 2 moved as one body. The undoped stacks' and crystalline oxides' values were calculated beforehand in our DFT code, with the same PAW files. A threshold shift is the vacuum step of a blank, which is the same stack with a layer of HfO₂, less this stack's. The learned potential is poor for open 4f shells, so it melted La in place of Nd, and only the DFT relaxation tells the two apart. There Nd is trivalent, with its 4f electrons held in the core, so their levels are left out of the gap.", "check_against_measurements": "This method missed its check: for six elements, differences between mean shifts were 0.32 V off, where 0.25 was allowed and predicting no change gives 0.44. That supports a large change's direction, and not its size. The other quantities are unchecked. No measured shift was compared for Ba. No measured shift was compared for Nd.", "limits": "There is no silicon channel, gate metal or fixed charge, and the layer was put at the interface by hand. The potentials have no explicit long-range electrostatics. PET-MAD's energies favour large dipoles more than r²SCAN's do, so it probably exaggerates differences between layers. The slab's free faces can set its gap. The melt's height is fixed by an assumed volume for each oxide, which the added thickness mostly repeats.", "note": "This is one small glass. Its step scatters from glass to glass by 0.6 to 1.2 V, depending on the layer, so only the mean of many is a prediction. A state's shares are as our DFT code divides it among the atoms, and another division would give other shares.", "caution": "Some of these results are doubtful; see the notes after them.", "zero_of_the_shifts": "The blank only adds HfO₂ to HfO₂, which should shift nothing, yet its vacuum step lies 0.26 ± 0.05 V from that of the stack with no layer, for an unknown cause. So the zero of these shifts is unsure by about that much, and those from the blank were mostly more negative than the measured ones.", "threshold_shift_of_all_cells_V": {"mean": -1.04, "standard_error": 0.076, "cells": 128, "mean_from_the_stack_with_no_layer": -0.775}, "r2SCAN": {"vacuum_step_hafnia_less_silica_eV": -0.974, "slab_gap_eV": 3.937, "highest_filled_state_shares": {"Si": 0.04, "O": 0.95, "Hf": 0.0, "Ba": 0.01, "Nd": 0.0}, "lowest_empty_state_shares": {"Si": 0.0, "O": 0.41, "Hf": 0.56, "Ba": 0.0, "Nd": 0.02}, "threshold_shift_V": -1.428, "largest_force_left_eV_per_angstrom": 0.186, "dopants": {"Ba": {"effective_coordination_number": 6.12, "oxygen_bond_angstrom": 2.732, "share_of_its_oxygens_on_Si": 0.74, "share_of_its_oxygens_on_Hf": 0.37}, "Nd": {"effective_coordination_number": 5.61, "oxygen_bond_angstrom": 2.419, "share_of_its_oxygens_on_Si": 0.32, "share_of_its_oxygens_on_Hf": 0.73}}, "Si_O_Si_bridges": 41, "oxygens_on_one_Si": 14, "O_O_bonds": 0}, "structure_from_the_learned_potentials": {"cell_angstrom": [10.5, 10.5, 30.0], "elements": "Si O O O O O Si Si Si O O Si O O O O Si O Si O O Si Si O O O Si O O Si O O Si Si O Si O Si O O Si Si Si O O O O O Si O O O O O O O O O Si O O O Si O Si O Si O O O Si O Hf Hf Hf O O O O O O O O O O O O Hf Hf Hf O O Hf Hf Hf O Hf Hf O Hf Hf O O O O O Hf O O O Hf Hf O Hf O O O Hf O Hf O O O O O O O O Hf O O O O O O Hf Hf Hf O Hf O O O O Ba O O O O Ba O Ba Nd O Nd O O O Ba Nd O Nd", "tags": "111000101110100101011000000101000111100011001001010100101011011010010101222211222112211111121122212121211122111121112212211112222212212122211122111111111111111111", "positions_angstrom": [[10.24, 8.249, 13.012], [8.984, 5.297, 10.084], [4.338, 0.165, 10.005], [1.648, 9.165, 5.827], [3.771, 7.743, 5.449], [7.476, 1.032, 6.09], [0.213, 1.864, 14.788], [8.667, 5.42, 8.504], [8.567, 7.909, 15.776], [0.387, 1.302, 13.197], [9.81, 3.215, 14.935], [5.131, 8.196, 6.236], [6.155, 0.23, 12.907], [7.151, 5.95, 8.384], [3.136, 3.356, 7.393], [3.45, 9.497, 14.723], [9.757, 3.975, 6.481], [9.331, 7.844, 14.309], [4.71, 3.02, 7.365], [2.569, 2.824, 11.682], [1.94, 4.349, 9.53], [0.182, 9.459, 6.443], [2.316, 7.725, 6.146], [6.136, 0.165, 8.113], [9.752, 8.157, 6.106], [8.655, 4.036, 7.67], [6.038, 0.501, 6.553], [8.526, 1.475, 12.176], [9.465, 2.635, 5.676], [9.684, 5.501, 11.608], [4.958, 1.707, 6.427], [1.26, 6.576, 5.726], [10.224, 6.617, 6.291], [2.899, 8.667, 13.468], [1.73, 2.158, 15.388], [2.075, 4.213, 11.17], [1.288, 8.55, 13.309], [5.891, 5.716, 7.395], [1.317, 1.88, 8.694], [0.708, 3.971, 7.198], [5.529, 1.079, 9.375], [4.022, 5.692, 12.939], [0.189, 0.71, 8.853], [9.818, 6.382, 7.862], [6.352, 2.83, 12.745], [0.458, 9.828, 8.019], [9.933, 0.17, 5.728], [6.595, 1.488, 10.508], [9.016, 1.282, 6.444], [0.601, 4.734, 11.692], [6.062, 6.858, 6.221], [10.435, 0.582, 10.472], [9.345, 1.273, 8.064], [4.539, 5.926, 8.286], [3.536, 9.368, 12.136], [2.402, 7.455, 7.756], [9.556, 9.602, 12.433], [9.585, 5.311, 5.553], [9.914, 0.655, 12.043], [3.24, 5.352, 11.56], [4.741, 8.423, 7.807], [3.513, 7.941, 10.013], [4.396, 9.149, 10.73], [5.104, 2.772, 8.909], [6.886, 1.402, 12.156], [5.697, 9.625, 5.73], [1.774, 3.389, 8.263], [9.986, 7.094, 11.896], [5.662, 4.224, 6.795], [5.598, 5.812, 12.769], [3.788, 7.325, 8.563], [5.864, 8.612, 10.862], [4.451, 4.493, 24.111], [7.951, 9.746, 24.129], [6.201, 1.829, 23.014], [7.951, 0.714, 22.737], [2.574, 7.26, 20.816], [7.991, 9.51, 19.688], [6.203, 8.451, 24.498], [4.452, 3.24, 22.526], [7.955, 8.495, 22.544], [7.898, 6.426, 15.993], [7.195, 2.011, 15.768], [6.199, 5.64, 24.544], [6.198, 0.394, 24.55], [6.129, 7.335, 20.918], [6.528, 1.702, 20.82], [6.315, 6.237, 17.49], [2.726, 2.644, 17.099], [4.389, 7.722, 19.752], [4.413, 9.764, 20.129], [4.451, 0.713, 22.729], [7.953, 7.602, 20.179], [0.918, 5.984, 20.4], [4.451, 9.747, 24.126], [0.951, 0.714, 22.73], [0.951, 4.494, 24.116], [8.038, 3.214, 20.353], [4.454, 8.492, 22.542], [6.1, 2.448, 17.276], [7.95, 4.493, 24.114], [6.413, 4.332, 20.44], [2.701, 0.397, 24.547], [7.942, 2.662, 18.455], [10.101, 0.662, 15.686], [2.32, 4.47, 20.405], [2.703, 7.083, 23.023], [9.698, 3.201, 24.489], [10.035, 4.42, 20.081], [0.609, 9.785, 18.688], [4.468, 4.164, 20.176], [1.167, 8.182, 17.526], [9.704, 8.453, 24.5], [6.242, 10.476, 19.917], [6.301, 0.481, 18.05], [4.347, 1.588, 16.44], [7.952, 5.968, 22.731], [9.7, 1.832, 23.018], [7.404, 9.048, 15.867], [9.703, 7.084, 23.024], [2.703, 5.642, 24.544], [1.166, 2.463, 18.361], [3.454, 7.117, 13.607], [9.779, 7.122, 20.924], [2.46, 1.62, 20.889], [2.702, 3.201, 24.482], [0.947, 3.241, 22.532], [9.702, 0.396, 24.551], [2.701, 1.83, 23.012], [7.951, 3.241, 22.529], [6.17, 4.399, 16.723], [9.701, 5.641, 24.544], [0.953, 5.966, 22.73], [4.331, 2.948, 18.678], [0.952, 8.492, 22.542], [0.97, 2.841, 20.311], [0.951, 9.748, 24.125], [6.202, 7.084, 23.022], [6.2, 3.199, 24.483], [3.255, 6.014, 15.693], [0.806, 6.556, 18.549], [5.885, 8.145, 18.398], [4.453, 5.966, 22.725], [2.701, 8.454, 24.496], [3.738, 1.618, 13.487], [8.514, 4.996, 12.564], [1.73, 7.203, 15.879], [2.635, 4.559, 16.854], [3.072, 8.449, 18.244], [6.31, 4.5, 10.784], [9.721, 1.92, 20.866], [9.893, 4.652, 17.3], [1.898, 9.868, 20.496], [7.936, 6.289, 18.718], [8.888, 0.199, 17.421], [9.674, 8.329, 16.883], [4.666, 5.804, 19.0], [4.91, 7.001, 16.166], [6.773, 8.269, 13.039], [4.95, 9.477, 16.582], [3.615, 4.715, 14.175], [7.587, 3.913, 14.446]]}, "structure_after_r2SCAN": {"cell_angstrom": [10.5, 10.5, 30.0], "elements": "Si O O O O O Si Si Si O O Si O O O O Si O Si O O Si Si O O O Si O O Si O O Si Si O Si O Si O O Si Si Si O O O O O Si O O O O O O O O O Si O O O Si O Si O Si O O O Si O Hf Hf Hf O O O O O O O O O O O O Hf Hf Hf O O Hf Hf Hf O Hf Hf O Hf Hf O O O O O Hf O O O Hf Hf O Hf O O O Hf O Hf O O O O O O O O Hf O O O O O O Hf Hf Hf O Hf O O O O Ba O O O O Ba O Ba Nd O Nd O O O Ba Nd O Nd", "tags": "111000101110100101011000000101000111100011001001010100101011011010010101222211222112211111121122212121211122111121112212211112222212212122211122111111111111111111", "positions_angstrom": [[10.352, 8.092, 12.858], [8.975, 5.226, 10.068], [4.254, 0.197, 9.958], [1.648, 9.165, 5.827], [3.771, 7.743, 5.449], [7.476, 1.032, 6.09], [0.387, 1.648, 14.66], [8.667, 5.42, 8.504], [8.724, 7.682, 15.596], [0.502, 1.123, 13.061], [9.963, 2.986, 14.799], [5.131, 8.196, 6.236], [6.235, 0.013, 12.917], [7.151, 5.95, 8.384], [3.136, 3.356, 7.393], [3.397, 9.399, 14.743], [9.757, 3.975, 6.481], [9.45, 7.667, 14.13], [4.71, 3.02, 7.365], [2.78, 2.901, 11.541], [1.874, 4.385, 9.497], [0.182, 9.459, 6.443], [2.316, 7.725, 6.146], [6.136, 0.165, 8.113], [9.752, 8.157, 6.106], [8.655, 4.036, 7.67], [6.038, 0.501, 6.553], [8.566, 1.302, 12.168], [9.465, 2.635, 5.676], [9.678, 5.34, 11.588], [4.958, 1.707, 6.427], [1.26, 6.576, 5.726], [10.224, 6.617, 6.291], [2.96, 8.623, 13.417], [1.908, 2.03, 15.158], [2.006, 4.195, 11.127], [1.373, 8.446, 13.165], [5.891, 5.716, 7.395], [1.317, 1.88, 8.694], [0.708, 3.971, 7.198], [5.502, 1.055, 9.371], [3.945, 5.719, 12.7], [0.189, 0.71, 8.853], [9.818, 6.382, 7.862], [6.436, 2.641, 12.797], [0.458, 9.828, 8.019], [9.933, 0.17, 5.728], [6.563, 1.387, 10.54], [9.016, 1.282, 6.444], [0.456, 4.366, 11.665], [6.062, 6.858, 6.221], [10.452, 0.53, 10.434], [9.345, 1.273, 8.064], [4.539, 5.926, 8.286], [3.595, 9.396, 12.12], [2.402, 7.455, 7.756], [9.625, 9.423, 12.272], [9.585, 5.311, 5.553], [9.958, 0.497, 11.986], [2.823, 5.544, 11.568], [4.741, 8.423, 7.807], [3.524, 7.948, 10.014], [4.4, 9.18, 10.683], [5.104, 2.772, 8.909], [6.928, 1.209, 12.176], [5.697, 9.625, 5.73], [1.774, 3.389, 8.263], [10.138, 6.9, 11.778], [5.662, 4.224, 6.795], [5.445, 5.829, 12.218], [3.788, 7.325, 8.563], [5.902, 8.74, 10.714], [4.67, 4.213, 23.801], [8.17, 9.465, 23.819], [6.419, 1.548, 22.704], [8.17, 0.433, 22.427], [2.808, 7.002, 20.511], [8.162, 9.277, 19.348], [6.421, 8.171, 24.188], [4.671, 2.96, 22.216], [8.173, 8.214, 22.234], [8.108, 6.175, 15.769], [7.463, 1.586, 15.632], [6.417, 5.36, 24.234], [6.416, 0.114, 24.24], [6.342, 7.09, 20.604], [6.709, 1.386, 20.533], [6.537, 5.923, 17.226], [2.952, 2.432, 16.855], [4.586, 7.389, 19.392], [4.539, 9.43, 19.768], [4.67, 0.432, 22.419], [8.157, 7.356, 19.84], [1.122, 5.726, 20.115], [4.669, 9.467, 23.816], [1.169, 0.434, 22.42], [1.169, 4.214, 23.806], [8.276, 2.939, 20.039], [4.672, 8.212, 22.232], [6.25, 2.15, 17.035], [8.168, 4.212, 23.804], [6.622, 4.013, 20.161], [2.919, 0.117, 24.237], [8.102, 2.24, 18.213], [10.355, 0.423, 15.543], [2.53, 4.205, 20.114], [2.921, 6.802, 22.713], [9.916, 2.921, 24.18], [10.272, 4.154, 19.742], [1.05, 9.524, 18.51], [4.676, 3.85, 19.93], [1.368, 8.016, 17.233], [9.922, 8.173, 24.19], [6.39, 10.166, 19.654], [6.347, 0.173, 17.792], [4.548, 1.405, 16.106], [8.17, 5.688, 22.421], [9.919, 1.551, 22.708], [7.538, 8.805, 15.66], [9.921, 6.804, 22.714], [2.921, 5.361, 24.234], [1.368, 2.264, 18.057], [3.628, 7.132, 13.529], [9.963, 6.837, 20.623], [2.692, 1.358, 20.594], [2.921, 2.921, 24.172], [1.165, 2.96, 22.222], [9.921, 0.116, 24.241], [2.92, 1.55, 22.702], [8.169, 2.961, 22.219], [6.431, 4.072, 16.396], [9.919, 5.361, 24.234], [1.171, 5.685, 22.42], [4.542, 2.651, 18.415], [1.17, 8.211, 22.232], [1.187, 2.565, 20.003], [1.17, 9.468, 23.815], [6.42, 6.803, 22.712], [6.418, 2.919, 24.173], [3.426, 5.872, 15.524], [1.037, 6.418, 18.314], [6.145, 7.817, 18.121], [4.671, 5.686, 22.416], [2.92, 8.173, 24.186], [3.806, 1.513, 13.327], [8.472, 4.941, 12.555], [1.732, 6.831, 15.62], [2.895, 4.351, 16.646], [3.391, 7.988, 17.735], [6.458, 4.23, 10.742], [9.931, 1.672, 20.579], [10.315, 4.569, 16.96], [2.19, 9.579, 20.352], [8.15, 5.952, 18.458], [8.804, -0.003, 17.031], [9.815, 8.139, 16.706], [4.91, 5.47, 18.709], [5.196, 6.75, 15.87], [6.873, 8.009, 12.785], [5.133, 9.152, 16.349], [3.727, 4.686, 13.944], [7.804, 3.598, 14.389]]}, "notes_on_the_results": {"known_limit": "Where our DFT code holds a lanthanide's 4f shell in the core, it uses pslibrary's PAW files with an added f projector. That projector was set by agreement with VASP, so a repeat in VASP isn't wholly independent. "}, "run_times": ["melt and quench of 2 cells with the learned potential PET-MAD, 64 runs (162 atoms): 2,136 to 4,537 s each on 4 vCPUs (AMD EPYC, Intel Xeon).", "r²SCAN relaxation in our DFT code, 128 runs (162 atoms): 134 to 1,223 s each on 16 vCPUs (AMD EPYC, Intel Xeon).", "HSE06 single point in our DFT code, 4 runs (162 atoms): 414 to 756 s each on 16 vCPUs (AMD EPYC, Intel Xeon)."]}